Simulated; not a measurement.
{"material": "amorphous Ta₀.₉Y₀.₁O₂.₄ on GaN", "family": "amorphous insulators on GaN and silicon carbide", "design": {"channel": "GaN", "host": "Ta", "guest": "Y", "share": 0.1, "nitrogen": 0}, "what": "one periodic stack of amorphous Ta₀.₉Y₀.₁O₂.₄ and GaN(0001), with two interfaces", "formula": "Ga120Ta27Y3H18N120O81", "method": "Quenched from the melt with the learned potential PET-MAD, and partly relaxed in r²SCAN with the channel's inner planes held. The barriers use this stack's line-up, HSE06 edges for the channel, and dielectric-dependent PBE0 edges for the vibrating glass. The channel is two mirrored halves, whose backs are capped with hydrogen and face each other across a gap.", "check_against_measurements": {"summary": "Barriers for holes were compared with 18 photoemission values from three groups, mostly of simple oxides on GaN. A change of insulator within one group's values was 0.63 eV off, against 1.03 eV for predicting no change, but among the metal oxides alone it was hardly better than predicting no change. Barriers for electrons failed the same check (1.6 eV off, no better than no change), and oxynitrides, the interface's own dipole and the other properties are unchecked.", "properties": {"barrier for holes": {"bar": "missed, with an error in a change of 0.63 eV, where 0.5 was allowed and predicting no change gives 1.03", "least_change_taken_as_resolved": "0.65 eV"}}, "failed": {"barrier for electrons": "an error in a change of 1.63 eV, against a bar of 0.50 and 1.60 for predicting no change"}}, "known_limit": "Against 12 measured cases on GaN and SiC, ten of this method's conduction edges were within about 0.8 eV, as often high as low. MgO's was about 3 eV too low, and that of an oxide of Al and Ti 1.5 eV too high. So a change in the barrier for electrons between insulators was no better than predicting none.", "caveats": ["By our own rule, a cell is partly crystallised if its cations' strongest Bragg peak is over half a perfect crystal's. Glassy ones have 0.15 to 0.4 of it, and some lie between.", "The hybrid's gaps of these glasses can miss those of real films by about 2 eV either way. Silica's is 9.9 eV against a measured 8.9 (Afanas'ev and Stesmans, 2000), and MgO's barriers on GaN are 2.3 eV for holes and 0.1 for electrons, against a measured 1.2 and 2.8 (Supardan and colleagues, 2019)."], "against_photoemission": "This very pair wasn't compared. In the check's Ta₂O₅ on GaN, the insulator's conduction edge over the channel's valence edge is 0.78 eV above one group's measured value, and the barrier for holes is 0.44 eV above one group's measured value. This design may miss by another amount.", "quench_ps": 13.8, "partly_crystallised": false, "strongest_bragg_peak_of_the_cations": 0.343, "barriers_ev": {"electrons": 1.211, "holes": 1.201}, "r2scan_gap_at_one_k_point_ev": 2.375, "largest_force_left_ev_angstrom": 0.026, "structure_from_learned_potential": {"lattice_angstrom": [[9.567, 5.524, 0.0], [-9.567, 5.524, 0.0], [0.0, 0.0, 46.583]], "sites_fractional": [["Ga", 0.9922, 0.4984, 0.6015], ["Ga", 0.164, 0.8357, 0.602], ["Ga", 0.9995, 0.0011, 0.6021], ["Ga", 0.1589, 0.3327, 0.6026], ["Ga", 0.3295, 0.6652, 0.602], ["Ga", 0.3332, 0.164, 0.6016], ["Ga", 0.4964, 0.4958, 0.6003], ["Ga", 0.6637, 0.8306, 0.603], ["Ga", 0.4977, 0.9971, 0.6009], ["Ga", 0.6613, 0.3326, 0.6038], ["Ga", 0.8309, 0.6661, 0.6005], ["Ga", 0.83, 0.1679, 0.603], ["N", 0.1628, 0.6663, 0.5896], ["N", 0.3319, 0.9982, 0.5873], ["N", 0.1675, 0.169, 0.5889], ["N", 0.3281, 0.4972, 0.5887], ["N", 0.498, 0.8305, 0.5884], ["N", 0.4973, 0.3313, 0.588], ["N", 0.663, 0.6654, 0.5881], ["N", 0.8293, 0.999, 0.5899], ["N", 0.6628, 0.1668, 0.5893], ["N", 0.8265, 0.4967, 0.5877], ["N", 0.9977, 0.8345, 0.5882], ["N", 0.9953, 0.3333, 0.5878], ["Ga", 0.1662, 0.6667, 0.5469], ["Ga", 0.3333, 0.9999, 0.5461], ["Ga", 0.1673, 0.1675, 0.5469], ["Ga", 0.3321, 0.4992, 0.5466], ["Ga", 0.5, 0.8329, 0.5466], ["Ga", 0.5002, 0.3328, 0.5464], ["Ga", 0.6664, 0.6669, 0.5464], ["Ga", 0.8326, 1.0, 0.5472], ["Ga", 0.6665, 0.1674, 0.547], ["Ga", 0.832, 0.4989, 0.5464], ["Ga", 0.0001, 0.8338, 0.5464], ["Ga", 0.9995, 0.3332, 0.5465], ["N", 0.0, 0.5, 0.5328], ["N", 0.1667, 0.8333, 0.5328], ["N", 0.0, 0.0, 0.5328], ["N", 0.1667, 0.3333, 0.5328], ["N", 0.3333, 0.6667, 0.5328], ["N", 0.3333, 0.1667, 0.5328], ["N", 0.5, 0.5, 0.5328], ["N", 0.6667, 0.8333, 0.5328], ["N", 0.5, 0.0, 0.5328], ["N", 0.6667, 0.3333, 0.5328], ["N", 0.8333, 0.6667, 0.5328], ["N", 0.8333, 0.1667, 0.5328], ["Ga", 0.0, 0.5, 0.4908], ["Ga", 0.1667, 0.8333, 0.4908], ["Ga", 0.0, 0.0, 0.4908], ["Ga", 0.1667, 0.3333, 0.4908], ["Ga", 0.3333, 0.6667, 0.4908], ["Ga", 0.3333, 0.1667, 0.4908], ["Ga", 0.5, 0.5, 0.4908], ["Ga", 0.6667, 0.8333, 0.4908], ["Ga", 0.5, 0.0, 0.4908], ["Ga", 0.6667, 0.3333, 0.4908], ["Ga", 0.8333, 0.6667, 0.4908], ["Ga", 0.8333, 0.1667, 0.4908], ["N", 0.1667, 0.6667, 0.4771], ["N", 0.3333, 1.0, 0.4771], ["N", 0.1667, 0.1667, 0.4771], ["N", 0.3333, 0.5, 0.4771], ["N", 0.5, 0.8333, 0.4771], ["N", 0.5, 0.3333, 0.4771], ["N", 0.6667, 0.6667, 0.4771], ["N", 0.8333, 1.0, 0.4771], ["N", 0.6667, 0.1667, 0.4771], ["N", 0.8333, 0.5, 0.4771], ["N", 0.0, 0.8333, 0.4771], ["N", 1.0, 0.3333, 0.4771], ["Ga", 0.1667, 0.6667, 0.435], ["Ga", 0.3333, 1.0, 0.435], ["Ga", 0.1667, 0.1667, 0.435], ["Ga", 0.3333, 0.5, 0.435], ["Ga", 0.5, 0.8333, 0.435], ["Ga", 0.5, 0.3333, 0.435], ["Ga", 0.6667, 0.6667, 0.435], ["Ga", 0.8333, 1.0, 0.435], ["Ga", 0.6667, 0.1667, 0.435], ["Ga", 0.8333, 0.5, 0.435], ["Ga", 0.0, 0.8333, 0.435], ["Ga", 1.0, 0.3333, 0.435], ["N", 0.0, 0.5, 0.4213], ["N", 0.1667, 0.8333, 0.4213], ["N", 0.0, 0.0, 0.4213], ["N", 0.1667, 0.3333, 0.4213], ["N", 0.3333, 0.6667, 0.4213], ["N", 0.3333, 0.1667, 0.4213], ["N", 0.5, 0.5, 0.4213], ["N", 0.6667, 0.8333, 0.4213], ["N", 0.5, 0.0, 0.4213], ["N", 0.6667, 0.3333, 0.4213], ["N", 0.8333, 0.6667, 0.4213], ["N", 0.8333, 0.1667, 0.4213], ["Ga", 0.0, 0.5, 0.3793], ["Ga", 0.1667, 0.8333, 0.3793], ["Ga", 0.0, 0.0, 0.3793], ["Ga", 0.1667, 0.3333, 0.3793], ["Ga", 0.3333, 0.6667, 0.3793], ["Ga", 0.3333, 0.1667, 0.3793], ["Ga", 0.5, 0.5, 0.3793], ["Ga", 0.6667, 0.8333, 0.3793], ["Ga", 0.5, 0.0, 0.3793], ["Ga", 0.6667, 0.3333, 0.3793], ["Ga", 0.8333, 0.6667, 0.3793], ["Ga", 0.8333, 0.1667, 0.3793], ["N", 0.1667, 0.6667, 0.3656], ["N", 0.3333, 1.0, 0.3656], ["N", 0.1667, 0.1667, 0.3656], ["N", 0.3333, 0.5, 0.3656], ["N", 0.5, 0.8333, 0.3656], ["N", 0.5, 0.3333, 0.3656], ["N", 0.6667, 0.6667, 0.3656], ["N", 0.8333, 1.0, 0.3656], ["N", 0.6667, 0.1667, 0.3656], ["N", 0.8333, 0.5, 0.3656], ["N", 0.0, 0.8333, 0.3656], ["N", 1.0, 0.3333, 0.3656], ["H", 0.3333, 1.0, 0.3437], ["H", 0.1667, 0.1667, 0.3437], ["H", 0.3333, 0.5, 0.3437], ["H", 0.5, 0.8333, 0.3437], ["H", 0.6667, 0.6667, 0.3437], ["H", 0.6667, 0.1667, 0.3437], ["H", 0.8333, 0.5, 0.3437], ["H", 0.0, 0.8333, 0.3437], ["H", 1.0, 0.3333, 0.3437], ["Ga", 0.0047, 0.5035, 0.0005], ["Ga", 0.1727, 0.8342, 0.0011], ["Ga", 0.0058, 0.0004, 0.0021], ["Ga", 0.1699, 0.3335, 0.0005], ["Ga", 0.3411, 0.669, 0.0009], ["Ga", 0.3364, 0.1669, 0.0017], ["Ga", 0.5067, 0.5021, 0.9984], ["Ga", 0.6717, 0.8341, 0.9993], ["Ga", 0.5101, 0.0025, 0.999], ["Ga", 0.6716, 0.3364, 0.0004], ["Ga", 0.8381, 0.6668, 0.9994], ["Ga", 0.8389, 0.1667, 0.0002], ["N", 0.1747, 0.6685, 0.0141], ["N", 0.342, 0.0001, 0.0137], ["N", 0.1708, 0.1686, 0.0152], ["N", 0.339, 0.4994, 0.013], ["N", 0.5069, 0.8361, 0.0141], ["N", 0.5033, 0.3361, 0.0135], ["N", 0.6711, 0.6674, 0.013], ["N", 0.8366, 0.9988, 0.0142], ["N", 0.6735, 0.1708, 0.0134], ["N", 0.8373, 0.5016, 0.0144], ["N", 0.0038, 0.8323, 0.0142], ["N", 0.003, 0.3355, 0.0136], ["Ga", 0.1678, 0.6668, 0.0559], ["Ga", 0.3349, 0.9997, 0.0556], ["Ga", 0.1672, 0.1671, 0.0564], ["Ga", 0.3344, 0.4996, 0.0553], ["Ga", 0.5012, 0.8342, 0.0556], ["Ga", 0.5006, 0.3344, 0.0555], ["Ga", 0.6673, 0.6668, 0.0552], ["Ga", 0.8332, 0.9995, 0.0558], ["Ga", 0.6675, 0.1672, 0.0554], ["Ga", 0.8338, 0.5004, 0.0558], ["Ga", 0.0, 0.8327, 0.0559], ["Ga", 0.0002, 0.3336, 0.0556], ["N", 0.0, 0.5, 0.0695], ["N", 0.1667, 0.8333, 0.0695], ["N", 0.0, 0.0, 0.0695], ["N", 0.1667, 0.3333, 0.0695], ["N", 0.3333, 0.6667, 0.0695], ["N", 0.3333, 0.1667, 0.0695], ["N", 0.5, 0.5, 0.0695], ["N", 0.6667, 0.8333, 0.0695], ["N", 0.5, 0.0, 0.0695], ["N", 0.6667, 0.3333, 0.0695], ["N", 0.8333, 0.6667, 0.0695], ["N", 0.8333, 0.1667, 0.0695], ["Ga", 0.0, 0.5, 0.1115], ["Ga", 0.1667, 0.8333, 0.1115], ["Ga", 0.0, 0.0, 0.1115], ["Ga", 0.1667, 0.3333, 0.1115], ["Ga", 0.3333, 0.6667, 0.1115], ["Ga", 0.3333, 0.1667, 0.1115], ["Ga", 0.5, 0.5, 0.1115], ["Ga", 0.6667, 0.8333, 0.1115], ["Ga", 0.5, 0.0, 0.1115], ["Ga", 0.6667, 0.3333, 0.1115], ["Ga", 0.8333, 0.6667, 0.1115], ["Ga", 0.8333, 0.1667, 0.1115], ["N", 0.1667, 0.6667, 0.1252], ["N", 0.3333, 1.0, 0.1252], ["N", 0.1667, 0.1667, 0.1252], ["N", 0.3333, 0.5, 0.1252], ["N", 0.5, 0.8333, 0.1252], ["N", 0.5, 0.3333, 0.1252], ["N", 0.6667, 0.6667, 0.1252], ["N", 0.8333, 1.0, 0.1252], ["N", 0.6667, 0.1667, 0.1252], ["N", 0.8333, 0.5, 0.1252], ["N", 0.0, 0.8333, 0.1252], ["N", 1.0, 0.3333, 0.1252], ["Ga", 0.1667, 0.6667, 0.1673], ["Ga", 0.3333, 1.0, 0.1673], ["Ga", 0.1667, 0.1667, 0.1673], ["Ga", 0.3333, 0.5, 0.1673], ["Ga", 0.5, 0.8333, 0.1673], ["Ga", 0.5, 0.3333, 0.1673], ["Ga", 0.6667, 0.6667, 0.1673], ["Ga", 0.8333, 1.0, 0.1673], ["Ga", 0.6667, 0.1667, 0.1673], ["Ga", 0.8333, 0.5, 0.1673], ["Ga", 0.0, 0.8333, 0.1673], ["Ga", 1.0, 0.3333, 0.1673], ["N", 0.0, 0.5, 0.181], ["N", 0.1667, 0.8333, 0.181], ["N", 0.0, 0.0, 0.181], ["N", 0.1667, 0.3333, 0.181], ["N", 0.3333, 0.6667, 0.181], ["N", 0.3333, 0.1667, 0.181], ["N", 0.5, 0.5, 0.181], ["N", 0.6667, 0.8333, 0.181], ["N", 0.5, 0.0, 0.181], ["N", 0.6667, 0.3333, 0.181], ["N", 0.8333, 0.6667, 0.181], ["N", 0.8333, 0.1667, 0.181], ["Ga", 0.0, 0.5, 0.223], ["Ga", 0.1667, 0.8333, 0.223], ["Ga", 0.0, 0.0, 0.223], ["Ga", 0.1667, 0.3333, 0.223], ["Ga", 0.3333, 0.6667, 0.223], ["Ga", 0.3333, 0.1667, 0.223], ["Ga", 0.5, 0.5, 0.223], ["Ga", 0.6667, 0.8333, 0.223], ["Ga", 0.5, 0.0, 0.223], ["Ga", 0.6667, 0.3333, 0.223], ["Ga", 0.8333, 0.6667, 0.223], ["Ga", 0.8333, 0.1667, 0.223], ["N", 0.1667, 0.6667, 0.2368], ["N", 0.3333, 1.0, 0.2368], ["N", 0.1667, 0.1667, 0.2368], ["N", 0.3333, 0.5, 0.2368], ["N", 0.5, 0.8333, 0.2368], ["N", 0.5, 0.3333, 0.2368], ["N", 0.6667, 0.6667, 0.2368], ["N", 0.8333, 1.0, 0.2368], ["N", 0.6667, 0.1667, 0.2368], ["N", 0.8333, 0.5, 0.2368], ["N", 0.0, 0.8333, 0.2368], ["N", 1.0, 0.3333, 0.2368], ["H", 0.3333, 1.0, 0.2586], ["H", 0.1667, 0.1667, 0.2586], ["H", 0.3333, 0.5, 0.2586], ["H", 0.5, 0.8333, 0.2586], ["H", 0.6667, 0.6667, 0.2586], ["H", 0.6667, 0.1667, 0.2586], ["H", 0.8333, 0.5, 0.2586], ["H", 0.0, 0.8333, 0.2586], ["H", 1.0, 0.3333, 0.2586], ["O", 0.0292, 0.0186, 0.9628], ["O", 0.1335, 0.6657, 0.7434], ["O", 0.3673, 0.1572, 0.6407], ["O", 0.6487, 0.3561, 0.6434], ["Ta", 0.8725, 0.0342, 0.8231], ["O", 0.5531, 0.575, 0.8416], ["O", 0.4733, 0.2828, 0.8367], ["O", 0.1192, 0.5126, 0.688], ["Ta", 0.6865, 0.998, 0.9349], ["Ta", 0.9533, 0.3355, 0.6669], ["Ta", 0.5165, 0.9839, 0.8061], ["O", 0.4077, 0.0276, 0.832], ["O", 0.6353, 0.4581, 0.7991], ["Ta", 0.7044, 0.8517, 0.7627], ["Ta", 0.6837, 0.3423, 0.8207], ["O", 0.0412, 0.0245, 0.8344], ["O", 0.252, 0.4497, 0.7379], ["O", 0.2404, 0.0614, 0.8673], ["O", 0.9979, 0.698, 0.806], ["O", 0.2305, 0.505, 0.8608], ["O", 0.8312, 0.1962, 0.6417], ["O", 0.8513, 0.1353, 0.9608], ["O", 0.9636, 0.4469, 0.872], ["O", 0.0213, 0.3103, 0.9087], ["Ta", 0.1102, 0.171, 0.6679], ["O", 0.7093, 0.1496, 0.9085], ["O", 0.7796, 0.8479, 0.8586], ["O", 0.1593, 0.8359, 0.9613], ["O", 0.0453, 0.8449, 0.9163], ["O", 0.3845, 0.6743, 0.9625], ["O", 0.6648, 0.3592, 0.9615], ["O", 0.4163, 0.4087, 0.7716], ["Ta", 0.9621, 0.6066, 0.8419], ["O", 0.3431, 0.6525, 0.6419], ["O", 0.9938, 0.2104, 0.6906], ["O", 0.0777, 0.8579, 0.7487], ["O", 0.0156, 0.5442, 0.9624], ["O", 0.145, 0.3138, 0.9615], ["O", 0.6547, 0.4953, 0.6851], ["Ta", 0.0445, 0.9916, 0.7332], ["O", 0.8288, 0.3674, 0.6874], ["O", 0.1141, 0.3195, 0.6418], ["Ta", 0.0249, 0.1573, 0.9392], ["Ta", 0.2501, 0.0839, 0.8275], ["O", 0.8362, 0.6552, 0.6393], ["O", 0.557, 0.8355, 0.9129], ["O", 0.5386, 0.5301, 0.9567], ["O", 0.585, 0.6685, 0.7529], ["O", 0.3302, 0.5078, 0.8094], ["O", 0.4585, 0.1484, 0.6881], ["O", 0.1357, 0.1485, 0.7537], ["O", 0.4494, 0.3584, 0.7143], ["O", 0.6911, 0.2395, 0.8575], ["O", 0.8424, 0.6567, 0.9597], ["Ta", 0.2152, 0.0052, 0.9363], ["O", 0.3553, 0.0143, 0.9147], ["O", 0.6405, 0.7962, 0.6428], ["O", 0.9276, 0.7348, 0.8644], ["Ta", 0.7129, 0.6594, 0.8659], ["O", 0.9055, 0.1498, 0.8591], ["Ta", 0.8452, 0.2528, 0.8793], ["Ta", 0.1592, 0.4979, 0.8974], ["O", 0.1493, 0.123, 0.9152], ["O", 0.2637, 0.2531, 0.8126], ["O", 0.6059, 0.9394, 0.7694], ["O", 0.3003, 0.2965, 0.6726], ["O", 0.1846, 0.9533, 0.7985], ["O", 0.9585, 0.4852, 0.6408], ["Ta", 0.2795, 0.6336, 0.8279], ["O", 0.8654, 0.0212, 0.9149], ["O", 0.6887, 0.0149, 0.8235], ["O", 0.3526, 0.8829, 0.7804], ["O", 0.5654, 0.0112, 0.961], ["O", 0.5493, 0.3393, 0.9069], ["Ta", 0.1553, 0.7796, 0.7788], ["O", 0.7998, 0.8694, 0.7962], ["O", 0.8772, 0.4318, 0.8176], ["O", 0.4748, 0.6241, 0.699], ["Ta", 0.484, 0.3168, 0.6735], ["O", 0.022, 0.0322, 0.6408], ["Y", 0.1703, 0.3323, 0.7785], ["O", 0.1138, 0.0341, 0.696], ["Ta", 0.4331, 0.4942, 0.7338], ["O", 0.1557, 0.6857, 0.8488], ["O", 0.4436, 0.7992, 0.827], ["O", 0.4843, 0.9755, 0.6409], ["Ta", 0.1314, 0.6695, 0.7037], ["O", 0.3229, 0.141, 0.9633], ["Ta", 0.4884, 0.6439, 0.6592], ["Y", 0.4716, 0.153, 0.8798], ["O", 0.8396, 0.5349, 0.9141], ["O", 0.9608, 0.1756, 0.7977], ["Ta", 0.6626, 0.4725, 0.9327], ["O", 0.2873, 0.841, 0.6917], ["O", 0.1895, 0.8753, 0.6406], ["O", 0.1765, 0.6192, 0.795], ["O", 0.849, 0.9339, 0.7346], ["Ta", 0.9994, 0.666, 0.9365], ["Ta", 0.8142, 0.5214, 0.666], ["Ta", 0.5002, 0.6692, 0.9351], ["O", 0.1329, 0.6393, 0.9115], ["Ta", 0.4569, 0.4262, 0.8129], ["O", 0.6141, 0.1841, 0.7967], ["Ta", 0.3512, 0.9856, 0.6619], ["Y", 0.0021, 0.9602, 0.8813], ["O", 0.6681, 0.8294, 0.959], ["O", 0.7474, 0.5074, 0.8514], ["O", 0.6464, 0.6306, 0.9048], ["O", 0.4887, 0.4912, 0.6411], ["O", 0.9655, 0.6573, 0.6918], ["O", 0.3335, 0.5411, 0.9136]]}, "structure_after_r2scan": {"lattice_angstrom": [[9.567, 5.524, 0.0], [-9.567, 5.524, 0.0], [0.0, 0.0, 46.583]], "sites_fractional": [["Ga", 0.9932, 0.4984, 0.6014], ["Ga", 0.1649, 0.8363, 0.6021], ["Ga", 0.0005, 0.0019, 0.6021], ["Ga", 0.1601, 0.333, 0.6024], ["Ga", 0.3305, 0.6655, 0.6021], ["Ga", 0.333, 0.1644, 0.602], ["Ga", 0.4976, 0.4966, 0.6005], ["Ga", 0.6646, 0.8312, 0.6032], ["Ga", 0.4983, 0.9977, 0.6011], ["Ga", 0.6623, 0.3333, 0.6039], ["Ga", 0.832, 0.6664, 0.6007], ["Ga", 0.831, 0.1683, 0.603], ["N", 0.1638, 0.6668, 0.5896], ["N", 0.333, 0.9996, 0.5875], ["N", 0.1683, 0.1695, 0.5887], ["N", 0.3295, 0.4979, 0.5886], ["N", 0.4988, 0.8313, 0.5886], ["N", 0.4977, 0.3314, 0.5882], ["N", 0.6642, 0.666, 0.5882], ["N", 0.8302, 0.9994, 0.5898], ["N", 0.6636, 0.1674, 0.5893], ["N", 0.8274, 0.497, 0.5877], ["N", 0.9986, 0.835, 0.5883], ["N", 0.9963, 0.3336, 0.5877], ["Ga", 0.1663, 0.6668, 0.547], ["Ga", 0.3335, 0.0002, 0.5462], ["Ga", 0.1675, 0.1676, 0.5468], ["Ga", 0.3323, 0.4993, 0.5467], ["Ga", 0.5002, 0.8331, 0.5467], ["Ga", 0.5001, 0.3328, 0.5465], ["Ga", 0.6666, 0.667, 0.5465], ["Ga", 0.8327, 1.0, 0.5472], ["Ga", 0.6666, 0.1675, 0.5471], ["Ga", 0.832, 0.4989, 0.5464], ["Ga", 0.0001, 0.8338, 0.5465], ["Ga", 0.9996, 0.3333, 0.5464], ["N", 0.0, 0.5, 0.5328], ["N", 0.1667, 0.8333, 0.5328], ["N", 0.0, 0.0, 0.5328], ["N", 0.1667, 0.3333, 0.5328], ["N", 0.3333, 0.6667, 0.5328], ["N", 0.3333, 0.1667, 0.5328], ["N", 0.5, 0.5, 0.5328], ["N", 0.6667, 0.8333, 0.5328], ["N", 0.5, 0.0, 0.5328], ["N", 0.6667, 0.3333, 0.5328], ["N", 0.8333, 0.6667, 0.5328], ["N", 0.8333, 0.1667, 0.5328], ["Ga", 0.0, 0.5, 0.4908], ["Ga", 0.1667, 0.8333, 0.4908], ["Ga", 0.0, 0.0, 0.4908], ["Ga", 0.1667, 0.3333, 0.4908], ["Ga", 0.3333, 0.6667, 0.4908], ["Ga", 0.3333, 0.1667, 0.4908], ["Ga", 0.5, 0.5, 0.4908], ["Ga", 0.6667, 0.8333, 0.4908], ["Ga", 0.5, 0.0, 0.4908], ["Ga", 0.6667, 0.3333, 0.4908], ["Ga", 0.8333, 0.6667, 0.4908], ["Ga", 0.8333, 0.1667, 0.4908], ["N", 0.1667, 0.6667, 0.4771], ["N", 0.3333, 1.0, 0.4771], ["N", 0.1667, 0.1667, 0.4771], ["N", 0.3333, 0.5, 0.4771], ["N", 0.5, 0.8333, 0.4771], ["N", 0.5, 0.3333, 0.4771], ["N", 0.6667, 0.6667, 0.4771], ["N", 0.8333, 1.0, 0.4771], ["N", 0.6667, 0.1667, 0.4771], ["N", 0.8333, 0.5, 0.4771], ["N", 0.0, 0.8333, 0.4771], ["N", 1.0, 0.3333, 0.4771], ["Ga", 0.1667, 0.6667, 0.435], ["Ga", 0.3333, 1.0, 0.435], ["Ga", 0.1667, 0.1667, 0.435], ["Ga", 0.3333, 0.5, 0.435], ["Ga", 0.5, 0.8333, 0.435], ["Ga", 0.5, 0.3333, 0.435], ["Ga", 0.6667, 0.6667, 0.435], ["Ga", 0.8333, 1.0, 0.435], ["Ga", 0.6667, 0.1667, 0.435], ["Ga", 0.8333, 0.5, 0.435], ["Ga", 0.0, 0.8333, 0.435], ["Ga", 1.0, 0.3333, 0.435], ["N", 0.0, 0.5, 0.4213], ["N", 0.1667, 0.8333, 0.4213], ["N", 0.0, 0.0, 0.4213], ["N", 0.1667, 0.3333, 0.4213], ["N", 0.3333, 0.6667, 0.4213], ["N", 0.3333, 0.1667, 0.4213], ["N", 0.5, 0.5, 0.4213], ["N", 0.6667, 0.8333, 0.4213], ["N", 0.5, 0.0, 0.4213], ["N", 0.6667, 0.3333, 0.4213], ["N", 0.8333, 0.6667, 0.4213], ["N", 0.8333, 0.1667, 0.4213], ["Ga", 0.0, 0.5, 0.3793], ["Ga", 0.1667, 0.8333, 0.3793], ["Ga", 0.0, 0.0, 0.3793], ["Ga", 0.1667, 0.3333, 0.3793], ["Ga", 0.3333, 0.6667, 0.3793], ["Ga", 0.3333, 0.1667, 0.3793], ["Ga", 0.5, 0.5, 0.3793], ["Ga", 0.6667, 0.8333, 0.3793], ["Ga", 0.5, 0.0, 0.3793], ["Ga", 0.6667, 0.3333, 0.3793], ["Ga", 0.8333, 0.6667, 0.3793], ["Ga", 0.8333, 0.1667, 0.3793], ["N", 0.1667, 0.6667, 0.3656], ["N", 0.3333, 1.0, 0.3656], ["N", 0.1667, 0.1667, 0.3656], ["N", 0.3333, 0.5, 0.3656], ["N", 0.5, 0.8333, 0.3656], ["N", 0.5, 0.3333, 0.3656], ["N", 0.6667, 0.6667, 0.3656], ["N", 0.8333, 1.0, 0.3656], ["N", 0.6667, 0.1667, 0.3656], ["N", 0.8333, 0.5, 0.3656], ["N", 0.0, 0.8333, 0.3656], ["N", 1.0, 0.3333, 0.3656], ["H", 0.3333, 1.0, 0.3437], ["H", 0.1667, 0.1667, 0.3437], ["H", 0.3333, 0.5, 0.3437], ["H", 0.5, 0.8333, 0.3437], ["H", 0.6667, 0.6667, 0.3437], ["H", 0.6667, 0.1667, 0.3437], ["H", 0.8333, 0.5, 0.3437], ["H", 0.0, 0.8333, 0.3437], ["H", 1.0, 0.3333, 0.3437], ["Ga", 0.002, 0.503, 0.0004], ["Ga", 0.1697, 0.8335, 0.001], ["Ga", 0.0032, 0.9999, 0.0019], ["Ga", 0.1667, 0.3322, 0.0002], ["Ga", 0.3383, 0.6685, 0.0013], ["Ga", 0.3338, 0.1661, 0.0016], ["Ga", 0.5036, 0.501, 0.9984], ["Ga", 0.6686, 0.8326, 0.9992], ["Ga", 0.5071, 0.0015, 0.9991], ["Ga", 0.669, 0.3361, 0.0003], ["Ga", 0.8353, 0.6663, 0.9994], ["Ga", 0.8357, 0.1656, 0.0002], ["N", 0.1719, 0.6681, 0.014], ["N", 0.3393, 0.9994, 0.0136], ["N", 0.1684, 0.168, 0.0151], ["N", 0.3361, 0.4983, 0.013], ["N", 0.5048, 0.8354, 0.0142], ["N", 0.5008, 0.3352, 0.0134], ["N", 0.6683, 0.6663, 0.013], ["N", 0.834, 0.9981, 0.014], ["N", 0.671, 0.1702, 0.0133], ["N", 0.8348, 0.5012, 0.0143], ["N", 0.0015, 0.832, 0.0142], ["N", 0.0003, 0.3348, 0.0135], ["Ga", 0.1674, 0.6669, 0.0558], ["Ga", 0.3346, 0.9996, 0.0556], ["Ga", 0.1669, 0.1671, 0.0562], ["Ga", 0.334, 0.4993, 0.0553], ["Ga", 0.5011, 0.8342, 0.0557], ["Ga", 0.5002, 0.3343, 0.0555], ["Ga", 0.667, 0.6667, 0.0552], ["Ga", 0.8329, 0.9993, 0.0557], ["Ga", 0.6672, 0.1673, 0.0554], ["Ga", 0.8335, 0.5004, 0.0557], ["Ga", 0.9997, 0.8327, 0.0558], ["Ga", 0.9998, 0.3336, 0.0555], ["N", 0.0, 0.5, 0.0695], ["N", 0.1667, 0.8333, 0.0695], ["N", 0.0, 0.0, 0.0695], ["N", 0.1667, 0.3333, 0.0695], ["N", 0.3333, 0.6667, 0.0695], ["N", 0.3333, 0.1667, 0.0695], ["N", 0.5, 0.5, 0.0695], ["N", 0.6667, 0.8333, 0.0695], ["N", 0.5, 0.0, 0.0695], ["N", 0.6667, 0.3333, 0.0695], ["N", 0.8333, 0.6667, 0.0695], ["N", 0.8333, 0.1667, 0.0695], ["Ga", 0.0, 0.5, 0.1115], ["Ga", 0.1667, 0.8333, 0.1115], ["Ga", 0.0, 0.0, 0.1115], ["Ga", 0.1667, 0.3333, 0.1115], ["Ga", 0.3333, 0.6667, 0.1115], ["Ga", 0.3333, 0.1667, 0.1115], ["Ga", 0.5, 0.5, 0.1115], ["Ga", 0.6667, 0.8333, 0.1115], ["Ga", 0.5, 0.0, 0.1115], ["Ga", 0.6667, 0.3333, 0.1115], ["Ga", 0.8333, 0.6667, 0.1115], ["Ga", 0.8333, 0.1667, 0.1115], ["N", 0.1667, 0.6667, 0.1252], ["N", 0.3333, 1.0, 0.1252], ["N", 0.1667, 0.1667, 0.1252], ["N", 0.3333, 0.5, 0.1252], ["N", 0.5, 0.8333, 0.1252], ["N", 0.5, 0.3333, 0.1252], ["N", 0.6667, 0.6667, 0.1252], ["N", 0.8333, 1.0, 0.1252], ["N", 0.6667, 0.1667, 0.1252], ["N", 0.8333, 0.5, 0.1252], ["N", 0.0, 0.8333, 0.1252], ["N", 1.0, 0.3333, 0.1252], ["Ga", 0.1667, 0.6667, 0.1673], ["Ga", 0.3333, 1.0, 0.1673], ["Ga", 0.1667, 0.1667, 0.1673], ["Ga", 0.3333, 0.5, 0.1673], ["Ga", 0.5, 0.8333, 0.1673], ["Ga", 0.5, 0.3333, 0.1673], ["Ga", 0.6667, 0.6667, 0.1673], ["Ga", 0.8333, 1.0, 0.1673], ["Ga", 0.6667, 0.1667, 0.1673], ["Ga", 0.8333, 0.5, 0.1673], ["Ga", 0.0, 0.8333, 0.1673], ["Ga", 1.0, 0.3333, 0.1673], ["N", 0.0, 0.5, 0.181], ["N", 0.1667, 0.8333, 0.181], ["N", 0.0, 0.0, 0.181], ["N", 0.1667, 0.3333, 0.181], ["N", 0.3333, 0.6667, 0.181], ["N", 0.3333, 0.1667, 0.181], ["N", 0.5, 0.5, 0.181], ["N", 0.6667, 0.8333, 0.181], ["N", 0.5, 0.0, 0.181], ["N", 0.6667, 0.3333, 0.181], ["N", 0.8333, 0.6667, 0.181], ["N", 0.8333, 0.1667, 0.181], ["Ga", 0.0, 0.5, 0.223], ["Ga", 0.1667, 0.8333, 0.223], ["Ga", 0.0, 0.0, 0.223], ["Ga", 0.1667, 0.3333, 0.223], ["Ga", 0.3333, 0.6667, 0.223], ["Ga", 0.3333, 0.1667, 0.223], ["Ga", 0.5, 0.5, 0.223], ["Ga", 0.6667, 0.8333, 0.223], ["Ga", 0.5, 0.0, 0.223], ["Ga", 0.6667, 0.3333, 0.223], ["Ga", 0.8333, 0.6667, 0.223], ["Ga", 0.8333, 0.1667, 0.223], ["N", 0.1667, 0.6667, 0.2368], ["N", 0.3333, 1.0, 0.2368], ["N", 0.1667, 0.1667, 0.2368], ["N", 0.3333, 0.5, 0.2368], ["N", 0.5, 0.8333, 0.2368], ["N", 0.5, 0.3333, 0.2368], ["N", 0.6667, 0.6667, 0.2368], ["N", 0.8333, 1.0, 0.2368], ["N", 0.6667, 0.1667, 0.2368], ["N", 0.8333, 0.5, 0.2368], ["N", 0.0, 0.8333, 0.2368], ["N", 1.0, 0.3333, 0.2368], ["H", 0.3333, 1.0, 0.2586], ["H", 0.1667, 0.1667, 0.2586], ["H", 0.3333, 0.5, 0.2586], ["H", 0.5, 0.8333, 0.2586], ["H", 0.6667, 0.6667, 0.2586], ["H", 0.6667, 0.1667, 0.2586], ["H", 0.8333, 0.5, 0.2586], ["H", 0.0, 0.8333, 0.2586], ["H", 1.0, 0.3333, 0.2586], ["O", 0.0212, 0.0144, 0.9625], ["O", 0.1272, 0.6588, 0.7428], ["O", 0.3565, 0.157, 0.6416], ["O", 0.6488, 0.3539, 0.6435], ["Ta", 0.8639, 0.0277, 0.8226], ["O", 0.5414, 0.5656, 0.8415], ["O", 0.4636, 0.2748, 0.8371], ["O", 0.1212, 0.5112, 0.6872], ["Ta", 0.6758, 0.9901, 0.935], ["Ta", 0.9569, 0.3336, 0.6669], ["Ta", 0.5071, 0.9752, 0.8052], ["O", 0.3967, 0.0187, 0.8313], ["O", 0.6223, 0.447, 0.7989], ["Ta", 0.6989, 0.849, 0.7613], ["Ta", 0.6719, 0.3323, 0.8206], ["O", 0.0303, 0.0163, 0.8344], ["O", 0.2468, 0.4442, 0.737], ["O", 0.2299, 0.0531, 0.8671], ["O", 0.9835, 0.6854, 0.805], ["O", 0.2212, 0.5012, 0.8616], ["O", 0.8345, 0.1944, 0.6417], ["O", 0.8423, 0.1314, 0.9608], ["O", 0.9519, 0.4381, 0.872], ["O", 0.0075, 0.3019, 0.9089], ["Ta", 0.1179, 0.1718, 0.6677], ["O", 0.6959, 0.1398, 0.9083], ["O", 0.7675, 0.838, 0.8582], ["O", 0.1508, 0.8334, 0.9613], ["O", 0.0365, 0.8405, 0.9162], ["O", 0.3756, 0.6717, 0.9627], ["O", 0.6588, 0.3574, 0.9615], ["O", 0.4065, 0.4047, 0.7716], ["Ta", 0.9499, 0.5972, 0.8413], ["O", 0.3444, 0.6516, 0.6418], ["O", 0.9976, 0.2075, 0.6898], ["O", 0.0723, 0.8521, 0.7479], ["O", 0.0087, 0.5412, 0.9623], ["O", 0.1359, 0.3085, 0.9614], ["O", 0.6589, 0.4954, 0.6853], ["Ta", 0.0396, 0.9858, 0.7322], ["O", 0.8315, 0.3646, 0.6872], ["O", 0.1198, 0.3208, 0.6415], ["Ta", 0.0143, 0.1532, 0.939], ["Ta", 0.2403, 0.0737, 0.8273], ["O", 0.8371, 0.6525, 0.6394], ["O", 0.5442, 0.8284, 0.9131], ["O", 0.5295, 0.5257, 0.9568], ["O", 0.5782, 0.6636, 0.7533], ["O", 0.3134, 0.4932, 0.8103], ["O", 0.4616, 0.1503, 0.6879], ["O", 0.1247, 0.1393, 0.7536], ["O", 0.4568, 0.3599, 0.7153], ["O", 0.6799, 0.2307, 0.8572], ["O", 0.8358, 0.6561, 0.9597], ["Ta", 0.2047, 0.0028, 0.9364], ["O", 0.3445, 0.0107, 0.9149], ["O", 0.6413, 0.7967, 0.643], ["O", 0.9157, 0.7257, 0.8641], ["Ta", 0.7014, 0.6503, 0.8658], ["O", 0.8925, 0.1406, 0.8587], ["Ta", 0.8331, 0.2433, 0.8794], ["Ta", 0.1453, 0.4913, 0.8976], ["O", 0.1383, 0.1183, 0.9147], ["O", 0.255, 0.2409, 0.8113], ["O", 0.5995, 0.9355, 0.7687], ["O", 0.3057, 0.3074, 0.6743], ["O", 0.1708, 0.9398, 0.7989], ["O", 0.9594, 0.4824, 0.6405], ["Ta", 0.2682, 0.6247, 0.8278], ["O", 0.8542, 0.014, 0.9151], ["O", 0.6781, 0.0058, 0.8228], ["O", 0.3422, 0.875, 0.7797], ["O", 0.5561, 0.0064, 0.9609], ["O", 0.5412, 0.333, 0.9068], ["Ta", 0.1445, 0.7705, 0.7784], ["O", 0.7931, 0.8669, 0.795], ["O", 0.8654, 0.4214, 0.8174], ["O", 0.4747, 0.6227, 0.6992], ["Ta", 0.4856, 0.3195, 0.6743], ["O", 0.026, 0.0336, 0.6405], ["Y", 0.1625, 0.3264, 0.7775], ["O", 0.1213, 0.0359, 0.6956], ["Ta", 0.4295, 0.4919, 0.7338], ["O", 0.1438, 0.6782, 0.8481], ["O", 0.432, 0.7902, 0.8264], ["O", 0.4835, 0.9798, 0.6411], ["Ta", 0.1332, 0.6678, 0.7033], ["O", 0.3143, 0.1387, 0.9632], ["Ta", 0.4896, 0.644, 0.6594], ["Y", 0.4618, 0.1446, 0.8799], ["O", 0.8307, 0.5309, 0.9142], ["O", 0.9539, 0.1706, 0.7977], ["Ta", 0.653, 0.4675, 0.9324], ["O", 0.2893, 0.841, 0.6918], ["O", 0.19, 0.8736, 0.6405], ["O", 0.1674, 0.6121, 0.7947], ["O", 0.8444, 0.9268, 0.7331], ["Ta", 0.9905, 0.6632, 0.9367], ["Ta", 0.8167, 0.5189, 0.666], ["Ta", 0.4874, 0.662, 0.9351], ["O", 0.1219, 0.6349, 0.911], ["Ta", 0.445, 0.416, 0.813], ["O", 0.602, 0.1753, 0.7962], ["Ta", 0.3493, 0.9861, 0.6624], ["Y", 0.9908, 0.9517, 0.8811], ["O", 0.6602, 0.8248, 0.959], ["O", 0.736, 0.4988, 0.8508], ["O", 0.6347, 0.6226, 0.9048], ["O", 0.492, 0.4927, 0.6411], ["O", 0.968, 0.6563, 0.6911], ["O", 0.3199, 0.5339, 0.9144]]}, "definitions": "The barrier for holes is the channel's valence edge less the insulator's, and that for electrons is the insulator's conduction edge less the channel's. By our own rule, the glass's valence edge passes over one filled level for every 20 anions, which in oxides usually puts it 0.2 to 0.7 eV under the highest, and with nitrogen can put it further. Its conduction edge passes over up to as many empty levels that are spread over fewer than ten atoms.", "run_times": ["r²SCAN and HSE06 on the channel's crystal (4 atoms): 11 s on 16 vCPUs (Intel Xeon).", "melt, quench and vibrations of the glass with PET-MAD, 6 runs (102 atoms): 2,096 to 2,597 s each on 4 vCPUs (AMD EPYC).", "r²SCAN relaxation of the glass in the DFT code, 6 runs (102 atoms): 348 to 755 s each on 16 vCPUs (AMD EPYC).", "levels of the glass in the DFT code, once with HSE06 and twice with dielectric-dependent PBE0, 6 runs (102 atoms): 241 to 563 s each on 16 vCPUs (AMD EPYC).", "melt and quench of the insulator on the channel with PET-MAD, 10 runs (279 atoms): 862 to 1,894 s each on 16 vCPUs (AMD EPYC, Intel Xeon).", "r²SCAN relaxation of the stack in the DFT code, 10 runs (369 atoms): 432 to 1,360 s each on 16 vCPUs (AMD EPYC, Intel Xeon)."]}